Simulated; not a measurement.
{"formula": "Ca5Al2As6", "space_group": "Pbam", "property": "electric field gradients and quadrupole couplings", "method": {"name": "r²SCAN", "program": "dft", "known_error": "In our tests on 74 crystals, 83 quadrupole couplings of various elements lay typically 10% from the measured ones, and within 25% four times in five, though small ones can be far off."}, "notes": ["The gradients are for atoms at rest. Vzz is the tensor's principal value of largest size. A coupling is the size of eQVzz/h, for the isotope's tabulated quadrupole moment Q (Stone, IAEA, INDC(NDS)-0833, 2021). A site's number counts its element's sites in the structure's order."], "values": {"sites": {"Ca1": {"Vzz_1e21_V_per_m2": 1.07, "asymmetry": 0.36, "isotope": "43Ca", "quadrupole_coupling_size_MHz": 1.06, "highest_NQR_line_MHz": 0.223}, "Ca2": {"Vzz_1e21_V_per_m2": -0.9, "asymmetry": 0.66, "isotope": "43Ca", "quadrupole_coupling_size_MHz": 0.89, "highest_NQR_line_MHz": 0.182}, "Ca3": {"Vzz_1e21_V_per_m2": 1.79, "asymmetry": 0.34, "isotope": "43Ca", "quadrupole_coupling_size_MHz": 1.76, "highest_NQR_line_MHz": 0.373}, "Al": {"Vzz_1e21_V_per_m2": 2.0, "asymmetry": 0.11, "isotope": "27Al", "quadrupole_coupling_size_MHz": 7.1, "highest_NQR_line_MHz": 2.13}, "As1": {"Vzz_1e21_V_per_m2": -12.4, "asymmetry": 0.55, "Vzz_axis": "at 83° to its shortest bond (to Al)", "isotope": "75As", "quadrupole_coupling_size_MHz": 93.1, "highest_NQR_line_MHz": 48.8}, "As2": {"Vzz_1e21_V_per_m2": 29.3, "asymmetry": 0.47, "Vzz_axis": "towards a neighbouring As", "isotope": "75As", "quadrupole_coupling_size_MHz": 221, "highest_NQR_line_MHz": 114}, "As3": {"Vzz_1e21_V_per_m2": 8.75, "asymmetry": 0.5, "Vzz_axis": "towards a neighbouring Al", "isotope": "75As", "quadrupole_coupling_size_MHz": 65.8, "highest_NQR_line_MHz": 34.2}}}, "structure": {"cell": {"a": 11.37, "b": 13.168, "c": 4.154}, "sites": [["Ca", "2a", 0, 0, 0], ["Ca", "4g", 0.0903, 0.2512, 0], ["Ca", "4g", 0.1763, 0.511, 0], ["Al", "4h", 0.1703, 0.7119, 0.5], ["As", "4g", 0.16, 0.8167, 0], ["As", "4h", 0.0178, 0.4062, 0.5], ["As", "4h", 0.1583, 0.0987, 0.5]], "relaxed_in": "r²SCAN", "starting_structure": "a guess, made by putting other elements into another crystal's structure, and relaxing or resizing it with learned potentials"}, "ground_state": {"method": "r²SCAN", "program": "dft", "energy_above_hull_meV_per_atom": 2, "magnetic_order": "none"}, "notes_on_the_results": {"notes": ["By Löwdin's projections, As1's p orbital along the axis of Vzz holds 1.50 electrons, and the two across it 1.27 each on average; As2's p orbital along the axis of Vzz holds 0.97 electrons, and the two across it 1.46 each on average; As3's p orbital along the axis of Vzz holds 1.28 electrons, and the two across it 1.46 each on average. These counts move charge from anions to cations, so they compare only between sites with like neighbours, and to about 0.03 electron. In our tests such counts followed large changes of a gradient, but not always those of about 10%.", "The remaining notes are on the crystal's structure and ground state.", "At its size, the gap in r²SCAN is typically 20 to 40% too narrow, by our tests, and can be under half the real one."]}, "run_times": {"this_property": ["r²SCAN single point with electric field gradients (26 atoms, 72 k-points): 22 s on 16 vCPUs (Intel Xeon).", "r²SCAN single point (26 atoms, 72 k-points): 18 s on 16 vCPUs (AMD EPYC).", "Together these used 11 vCPU-minutes."]}}